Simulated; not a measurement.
{"formula": "C15H16O2", "space_group": "P2_1", "property": "electric field gradients and quadrupole couplings", "method": {"name": "r²SCAN+rVV10", "program": "dft", "known_error": "In our tests on 74 crystals, 83 quadrupole couplings of various elements lay typically 10% from the measured ones, and within 25% four times in five, though small ones can be far off."}, "notes": ["The gradients are for atoms at rest. Vzz is the tensor's principal value of largest size. A coupling is the size of eQVzz/h, for the isotope's tabulated quadrupole moment Q (Stone, IAEA, INDC(NDS)-0833, 2021). A site's number counts its element's sites in the structure's order.", "Our tests had no ²H. Where water or a CH₃, NH₃ or NH₄ group turns, a measured coupling is an average, and can be far smaller.", "The remaining notes are on the crystal's structure and ground state.", "In a crystal of molecules, the gap in r²SCAN+rVV10 was typically 35 to 45% narrower than by G₀W₀ in our tests."], "caution": "Some of these results are doubtful; see the notes after them.", "structure": {"cell": {"a": 8.103, "b": 7.51, "c": 8.835, "beta": 104.47}, "sites": [["C", "2a", 0.0148, 0, 0.2839], ["C", "2a", 0.0453, 0.5598, 0.8845], ["C", "2a", 0.1019, 0.5133, 0.4712], ["C", "2a", 0.1364, 0.7372, 0.8677], ["C", "2a", 0.1358, 0.5262, 0.6462], ["C", "2a", 0.2, 0.4374, 0.9732], ["C", "2a", 0.2286, 0.6904, 0.7384], ["C", "2a", 0.2346, 0.2997, 0.8603], ["C", "2a", 0.2663, 0.5362, 0.4191], ["C", "2a", 0.2813, 0.7478, 0.0152], ["C", "2a", 0.292, 0.4026, 0.7361], ["C", "2a", 0.3543, 0.5643, 0.9951], ["C", "2a", 0.3683, 0.2926, 0.6278], ["C", "2a", 0.3792, 0.5709, 0.8255], ["C", "2a", 0.4045, 0.3974, 0.4904], ["H", "2a", 0.0086, 0.6141, 0.4161], ["H", "2a", 0.0556, 0.0666, 0.0539], ["H", "2a", 0.0424, 0.3841, 0.4343], ["H", "2a", 0.0528, 0.8525, 0.8412], ["H", "2a", 0.1783, 0.379, 0.0793], ["H", "2a", 0.2381, 0.7621, 0.1223], ["H", "2a", 0.2377, 0.5321, 0.2917], ["H", "2a", 0.2545, 0.8041, 0.6711], ["H", "2a", 0.2799, 0.1831, 0.5842], ["H", "2a", 0.3138, 0.6705, 0.4514], ["H", "2a", 0.369, 0.8562, 0.0094], ["H", "2a", 0.4172, 0.3009, 0.401], ["H", "2a", 0.4658, 0.5221, 0.0851], ["H", "2a", 0.4858, 0.2302, 0.6949], ["H", "2a", 0.4718, 0.9632, 0.4716], ["H", "2a", 0.5081, 0.6028, 0.8176], ["O", "2a", 0.1564, 0.9505, 0.3516], ["O", "2a", 0.22, 0.1395, 0.8679]], "relaxed_in": "r²SCAN+rVV10", "starting_structure": "a measured one from the Crystallography Open Database"}, "values": {"sites": {"C1": {"Vzz_1e21_V_per_m2": 5.38, "asymmetry": 0.12}, "C2": {"Vzz_1e21_V_per_m2": 1.38, "asymmetry": 0.58}, "C3": {"Vzz_1e21_V_per_m2": 0.53, "asymmetry": 0.57}, "C4": {"Vzz_1e21_V_per_m2": -0.81, "asymmetry": 0.76}, "C5": {"Vzz_1e21_V_per_m2": 1.02, "asymmetry": 0.4}, "C6": {"Vzz_1e21_V_per_m2": 1.12, "asymmetry": 0.41}, "C7": {"Vzz_1e21_V_per_m2": -0.87, "asymmetry": 0.45}, "C8": {"Vzz_1e21_V_per_m2": 5.45, "asymmetry": 0.13}, "C9": {"Vzz_1e21_V_per_m2": -0.72, "asymmetry": 0.7}, "C10": {"Vzz_1e21_V_per_m2": 0.83, "asymmetry": 0.52}, "C11": {"Vzz_1e21_V_per_m2": 1.0, "asymmetry": 0.44}, "C12": {"Vzz_1e21_V_per_m2": -0.81, "asymmetry": 0.6}, "C13": {"Vzz_1e21_V_per_m2": 0.72, "asymmetry": 0.92}, "C14": {"Vzz_1e21_V_per_m2": -0.66, "asymmetry": 0.84}, "C15": {"Vzz_1e21_V_per_m2": -0.8, "asymmetry": 0.7}, "H1": {"Vzz_1e21_V_per_m2": 2.76, "asymmetry": 0.03, "isotope": "2H", "quadrupole_coupling_size_MHz": 0.191, "highest_NQR_line_MHz": 0.145}, "H2": {"Vzz_1e21_V_per_m2": 2.66, "asymmetry": 0.02, "isotope": "2H", "quadrupole_coupling_size_MHz": 0.184, "highest_NQR_line_MHz": 0.139}, "H3": {"Vzz_1e21_V_per_m2": 2.75, "asymmetry": 0.03, "isotope": "2H", "quadrupole_coupling_size_MHz": 0.19, "highest_NQR_line_MHz": 0.144}, "H4": {"Vzz_1e21_V_per_m2": 2.83, "asymmetry": 0.01, "isotope": "2H", "quadrupole_coupling_size_MHz": 0.195, "highest_NQR_line_MHz": 0.147}, "H5": {"Vzz_1e21_V_per_m2": 2.82, "asymmetry": 0.01, "isotope": "2H", "quadrupole_coupling_size_MHz": 0.195, "highest_NQR_line_MHz": 0.147}, "H6": {"Vzz_1e21_V_per_m2": 2.72, "asymmetry": 0.0, "isotope": "2H", "quadrupole_coupling_size_MHz": 0.188, "highest_NQR_line_MHz": 0.141}, "H7": {"Vzz_1e21_V_per_m2": 2.82, "asymmetry": 0.02, "isotope": "2H", "quadrupole_coupling_size_MHz": 0.195, "highest_NQR_line_MHz": 0.147}, "H8": {"Vzz_1e21_V_per_m2": 2.76, "asymmetry": 0.0, "isotope": "2H", "quadrupole_coupling_size_MHz": 0.191, "highest_NQR_line_MHz": 0.143}, "H9": {"Vzz_1e21_V_per_m2": 2.67, "asymmetry": 0.03, "isotope": "2H", "quadrupole_coupling_size_MHz": 0.185, "highest_NQR_line_MHz": 0.14}, "H10": {"Vzz_1e21_V_per_m2": 2.74, "asymmetry": 0.02, "isotope": "2H", "quadrupole_coupling_size_MHz": 0.189, "highest_NQR_line_MHz": 0.143}, "H11": {"Vzz_1e21_V_per_m2": 2.82, "asymmetry": 0.02, "isotope": "2H", "quadrupole_coupling_size_MHz": 0.195, "highest_NQR_line_MHz": 0.147}, "H12": {"Vzz_1e21_V_per_m2": 2.75, "asymmetry": 0.03, "isotope": "2H", "quadrupole_coupling_size_MHz": 0.19, "highest_NQR_line_MHz": 0.144}, "H13": {"Vzz_1e21_V_per_m2": 2.76, "asymmetry": 0.01, "isotope": "2H", "quadrupole_coupling_size_MHz": 0.19, "highest_NQR_line_MHz": 0.143}, "H14": {"Vzz_1e21_V_per_m2": 2.77, "asymmetry": 0.03, "isotope": "2H", "quadrupole_coupling_size_MHz": 0.191, "highest_NQR_line_MHz": 0.145}, "H15": {"Vzz_1e21_V_per_m2": 2.71, "asymmetry": 0.02, "isotope": "2H", "quadrupole_coupling_size_MHz": 0.187, "highest_NQR_line_MHz": 0.142}, "H16": {"Vzz_1e21_V_per_m2": 2.78, "asymmetry": 0.01, "isotope": "2H", "quadrupole_coupling_size_MHz": 0.192, "highest_NQR_line_MHz": 0.145}, "O1": {"Vzz_1e21_V_per_m2": -18.0, "asymmetry": 0.38, "Vzz_axis": "at 90° to its shortest bond (to C)", "isotope": "17O", "quadrupole_coupling_size_MHz": 11.1, "highest_NQR_line_MHz": 3.25}, "O2": {"Vzz_1e21_V_per_m2": -17.8, "asymmetry": 0.36, "Vzz_axis": "at 90° to its shortest bond (to C)", "isotope": "17O", "quadrupole_coupling_size_MHz": 11.0, "highest_NQR_line_MHz": 3.22}}}, "ground_state": {"method": "r²SCAN+rVV10", "program": "dft", "energy_above_hull_meV_per_atom": 179, "magnetic_order": "none"}, "notes_on_the_results": {"notes": ["By Löwdin's projections, O1's p orbital along the axis of Vzz holds 1.85 electrons, and the two across it 1.43 each on average; O2's p orbital along the axis of Vzz holds 1.84 electrons, and the two across it 1.44 each on average. These counts move charge from anions to cations, so they compare only between sites with like neighbours, and to about 0.03 electron. In our tests such counts followed large changes of a gradient, but not always those of about 10%.", "Where the asymmetry is near 1, Vzz's sign and axis say little."]}, "run_times": {"this_property": ["r²SCAN+rVV10 single point with electric field gradients (66 atoms, 80 k-points): 25 s on 16 vCPUs (AMD EPYC).", "r²SCAN+rVV10 single point (66 atoms, 80 k-points): 38 s on 16 vCPUs (AMD EPYC).", "Together these used 17 vCPU-minutes."]}}